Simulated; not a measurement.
{"formula": "Ta4Cr3Mn", "space_group": "P4/mmm", "property": "Bader charges", "method": {"name": "r²SCAN, with Bader's analysis of the density", "program": "our DFT code", "known_error": "In our tests on over 100 crystals, our DFT code's and VASP's mean charges of an element differed by 0.01 e in the median, and by about 0.3 e at most, in perchlorates, where our DFT code's match a calculation with all the electrons."}, "notes": ["Sites are numbered by element in the order of the structure's list, and are given only where an element's atoms differ by 0.05 e or more.", "A Bader charge is not an oxidation state: in a salt it's usually smaller, and in an alloy it also counts how the atoms share the space.", "Our own script averages the atoms' charges, and gives any maximum of the density on a bond between two like atoms of a non-metal or metalloid to those atoms.", "Electrons between the atoms, as in an electride, count as an atom's unless the density has a maximum there.", "The values leave out spin–orbit coupling.", "The remaining notes are on the crystal's structure and ground state.", "r²SCAN puts the magnetic metals Cr, Fe and Co too low in energy beside many of their compounds, so one that has been made can seem unstable, most of all where that element is among its competing phases.", "r²SCAN can give a metal moments that are too large, or that the real one lacks, and can choose the wrong order."], "caution": "The crystal's structure or ground state is in some doubt; see the notes after the results.", "values": {"mean_charges_e": {"Ta": 0.41, "Cr": -0.3, "Mn": -0.74}, "charges_of_unlike_sites_e": {"Ta1": 0.31, "Ta2": 0.51}, "mean_basin_volumes_Å3": {"Ta": 15.8, "Cr": 13.3, "Mn": 14.1}}, "structure": {"cell": {"a": 3.079, "c": 12.365}, "sites": [["Ta", "2g", 0, 0, 0.1263], ["Ta", "2g", 0, 0, 0.3776], ["Cr", "1c", 0.5, 0.5, 0], ["Cr", "2h", 0.5, 0.5, 0.2511], ["Mn", "1d", 0.5, 0.5, 0.5]], "relaxed_in": "r²SCAN", "starting_structure": "a calculated one from the Alexandria database"}, "ground_state": {"method": "r²SCAN", "program": "our DFT code", "energy_above_hull_meV_per_atom": 64, "magnetic_order": "antiferromagnetic", "kind_of_order_is_decided_in_this_method": false}, "notes_on_the_results": {"notes": ["The remaining notes are on the crystal's structure and ground state.", "The magnetic order is undecided, since the lowest states are too close to rank with confidence."]}, "run_times": {"this_property": ["Our DFT code, r²SCAN single point with Bader charges (16 atoms, 392 k-points, spin-polarised): 47 s on 16 vCPUs (Intel Xeon)."]}}